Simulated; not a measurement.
{"material": "amorphous Zr₇₃Hf₂₇ oxynitride with 26% N", "family": "amorphous high-κ oxides", "design": {"base": "Zr", "second": "Hf", "second_percent": 27, "third": null, "third_percent": 0, "fourth": null, "fourth_percent": 0, "nitrogen": 26}, "nominal_atomic_percent": {"Hf": 9.75, "N": 16.61, "O": 47.28, "Zr": 26.35}, "method": "One cell of this glass, which learned potentials quenched from the melt and DFT then relaxed. One cell's values scatter about the glass's. Springs kept the hot anions from pairing. So fast a quench leaves more disorder than a real glass has, and the composition may really crystallise or unmix. VASP then calculated the cells in r²SCAN+rVV10 at one k-point, without spin. A cell counts as relaxed if no force is over 0.15 eV/Å. A learned potential proposes how the ions follow a strain or a field, and directions in which it slides are pinned. That can leave one cell's modulus a fifth too high. The moduli are Voigt's averages, an upper bound. Neighbours are counted within 1.32 times the cation's usual distance to its three nearest anions, and their means are over the cations. The mean bond length averages each kind of bond's median. The formation energy is from the elements' crystals and molecules, whose runs had their own cutoff and k-meshes, with no correction. The electrons' responses are plain r²SCAN's. The spectrum is of independent electrons on a finer mesh, with the empty bands raised by HSE06's shift. Tauc's line is fitted where α is 30,000 to 200,000 per cm, and no gap is given where it ends well below the cells' lowest transitions. The index is at 633 nm, from ε∞ in a finite field, with that spectrum's dispersion.", "check_against_measurements": {"summary": "Against measurements on dense films and bulk glasses of oxides and oxynitrides, this method's mean error, and its root-mean-square error in a change, were: density 1% low and 5% (45 cases); Young's modulus 18% low and 21% (29 cases); index 1% high and 3% (34 cases); dielectric constant κ 3% low and 37% (76 cases); Tauc gap 13% low and 23% (31 cases, and 1 with no value). Over amorphous materials of all sorts, they were 1% high and 2% for 50 bond lengths, and 1% high and 13% for 53 coordination numbers. No formation energy or thermal conductivity was compared.", "properties": {"density": {"bar": "met", "least_change_taken_as_resolved": "12%"}, "Young's modulus": {"bar": "missed, with an error in a change of 21% (23% among films), against a bar of 11% and 64% for predicting no change", "least_change_taken_as_resolved": "26%"}, "refractive index": {"bar": "missed, with an error in a change of 4.1% among films, against a bar of 3.5% and 19% for predicting no change", "least_change_taken_as_resolved": "7%"}, "dielectric constant κ": {"bar": "missed, with an error in a change of 37% (45% among films), against a bar of 15% and 90% for predicting no change", "least_change_taken_as_resolved": "57%"}, "Tauc gap": {"bar": "missed, with an error in a change of 23%, against a bar of 9% and 39% for predicting no change", "least_change_taken_as_resolved": "26%"}, "mean bond length": {"bar": "missed, with an error in a change of 2.7% among films, against a bar of 2% and 22% for predicting no change", "least_change_taken_as_resolved": "4%"}, "mean coordination number": {"bar": "missed, with an error in a change of 13% (15% among films), against a bar of 10% and 69% for predicting no change", "least_change_taken_as_resolved": "17%"}}}, "known_limit": "In the comparison with measurements, five of nine films with much La or Zr had a calculated κ of 1.6 to 1.8 times the measured one, though two of LaLuO₃ had a third too little. So a rise in κ that comes from adding either may not be real.", "atoms_in_the_cell": {"Hf": 10, "N": 16, "O": 46, "Zr": 25}, "density_g_per_cm3": 6.744, "youngs_modulus_gpa": 167.423, "mean_coordination": 6.229, "mean_bond_length_angstrom": 2.154, "formation_energy_ev_per_atom": -3.111, "static_dielectric_constant": 27.613, "refractive_index": 2.383, "tauc_gap_ev": 3.558, "bulk_modulus_gpa": 143.376, "shear_modulus_gpa": 64.128, "electronic_dielectric_constant": 5.37, "hse06_gap_between_levels_at_gamma_ev": 3.644, "failures": [], "structure_from_the_learned_potential": {"cubic_cell_side_angstrom": 10.735, "positions_angstrom": {"Hf": [[4.492, 7.292, 10.332], [3.601, 5.748, 5.235], [7.081, 9.795, 10.586], [1.948, 2.845, 5.26], [0.626, 2.662, 9.457], [0.641, 9.943, 5.625], [10.298, 2.912, 1.664], [4.586, 10.239, 2.083], [2.948, 4.168, 8.177], [10.362, 10.545, 10.467]], "N": [[9.995, 0.234, 6.493], [5.733, 0.571, 3.522], [10.574, 7.355, 2.697], [7.908, 5.459, 10.431], [9.709, 1.263, 9.164], [8.617, 10.531, 1.142], [2.66, 3.016, 9.907], [0.974, 4.764, 8.525], [0.606, 1.459, 0.651], [6.988, 0.444, 8.939], [5.273, 6.042, 0.983], [7.538, 8.667, 6.676], [2.816, 9.708, 3.128], [4.201, 1.787, 5.463], [9.018, 6.105, 7.411], [1.592, 5.021, 5.574]], "O": [[3.529, 10.624, 0.074], [7.49, 5.652, 2.431], [1.849, 0.827, 4.742], [6.593, 3.219, 2.833], [8.857, 9.13, 9.444], [6.364, 6.223, 7.981], [7.377, 0.709, 6.196], [1.09, 9.908, 9.253], [2.451, 6.694, 3.552], [3.35, 3.962, 3.919], [8.933, 3.55, 7.922], [4.01, 8.543, 8.714], [6.418, 3.003, 7.84], [2.451, 9.933, 6.658], [4.92, 6.02, 3.58], [6.008, 0.582, 0.87], [5.433, 8.701, 1.027], [10.574, 8.138, 5.587], [5.204, 10.026, 6.361], [7.24, 5.732, 5.245], [4.255, 4.555, 6.684], [7.892, 8.211, 3.888], [8.285, 2.677, 0.769], [0.994, 2.628, 3.139], [4.458, 3.568, 1.519], [3.51, 1.389, 2.171], [9.009, 2.395, 3.269], [10.619, 4.059, 0.001], [0.541, 9.639, 1.41], [10.584, 2.914, 5.604], [6.393, 8.132, 9.495], [4.293, 7.38, 6.093], [8.036, 7.954, 1.261], [3.31, 5.822, 9.47], [1.863, 2.631, 7.285], [0.018, 10.349, 3.708], [10.422, 6.862, 10.382], [4.157, 1.133, 8.57], [7.768, 3.218, 5.472], [9.741, 5.45, 4.903], [9.823, 4.741, 2.503], [8.303, 0.033, 3.829], [5.349, 8.824, 3.658], [1.627, 5.115, 1.651], [5.941, 2.951, 10.282], [2.757, 7.379, 0.709]], "Zr": [[8.171, 4.399, 3.895], [3.628, 5.293, 2.118], [6.517, 4.345, 0.874], [0.661, 5.621, 3.653], [4.762, 2.465, 3.469], [5.563, 1.361, 7.142], [4.153, 1.954, 10.707], [8.781, 7.253, 5.681], [9.203, 6.262, 1.185], [10.537, 4.641, 6.839], [6.792, 9.801, 4.828], [7.298, 4.654, 7.028], [5.584, 8.059, 7.369], [8.178, 6.963, 9.095], [6.222, 7.307, 2.541], [7.498, 1.228, 2.246], [8.508, 10.341, 7.758], [9.369, 9.214, 2.637], [2.937, 10.212, 8.803], [3.651, 10.531, 5.081], [1.729, 8.19, 2.24], [1.301, 5.672, 10.348], [7.912, 2.354, 9.353], [9.073, 1.592, 5.241], [1.489, 0.658, 2.517]]}}, "structure_relaxed_by_dft": {"cubic_cell_side_angstrom": 10.736, "positions_angstrom": {"Hf": [[4.485, 7.305, 10.343], [3.596, 5.765, 5.229], [7.074, 9.789, 10.585], [1.982, 2.839, 5.279], [0.619, 2.671, 9.375], [0.662, 9.924, 5.625], [10.32, 2.926, 1.633], [4.578, 10.236, 2.084], [2.982, 4.183, 8.214], [10.363, 10.541, 10.479]], "N": [[10.027, 0.231, 6.499], [5.702, 0.587, 3.545], [10.556, 7.347, 2.703], [7.896, 5.445, 10.416], [9.701, 1.241, 9.159], [8.609, 10.533, 1.137], [2.647, 3.01, 9.915], [1.007, 4.789, 8.52], [0.613, 1.452, 0.643], [6.986, 0.443, 8.927], [5.266, 6.048, 0.991], [7.54, 8.662, 6.665], [2.812, 9.72, 3.138], [4.177, 1.812, 5.489], [9.002, 6.078, 7.391], [1.592, 5.02, 5.559]], "O": [[3.526, 10.616, 0.092], [7.487, 5.654, 2.428], [1.84, 0.829, 4.753], [6.604, 3.218, 2.837], [8.85, 9.132, 9.447], [6.361, 6.222, 7.954], [7.407, 0.705, 6.196], [1.088, 9.902, 9.264], [2.443, 6.682, 3.54], [3.351, 3.972, 3.928], [9.001, 3.527, 7.948], [4.007, 8.547, 8.726], [6.455, 3.003, 7.843], [2.461, 9.96, 6.676], [4.91, 6.029, 3.581], [6.016, 0.574, 0.877], [5.421, 8.703, 1.016], [10.589, 8.119, 5.613], [5.217, 10.039, 6.367], [7.243, 5.713, 5.225], [4.248, 4.547, 6.669], [7.89, 8.198, 3.893], [8.287, 2.688, 0.771], [1.002, 2.651, 3.138], [4.468, 3.564, 1.528], [3.505, 1.392, 2.178], [9.038, 2.379, 3.249], [10.623, 4.056, 10.692], [0.522, 9.634, 1.426], [10.604, 2.915, 5.597], [6.397, 8.111, 9.5], [4.28, 7.395, 6.103], [8.018, 7.972, 1.264], [3.318, 5.817, 9.476], [1.799, 2.655, 7.331], [10.726, 10.384, 3.733], [10.365, 6.864, 10.356], [4.159, 1.149, 8.583], [7.809, 3.208, 5.488], [9.751, 5.447, 4.892], [9.806, 4.742, 2.487], [8.281, 0.018, 3.81], [5.351, 8.832, 3.65], [1.611, 5.086, 1.638], [5.927, 2.948, 10.272], [2.748, 7.355, 0.721]], "Zr": [[8.178, 4.385, 3.892], [3.618, 5.297, 2.112], [6.509, 4.336, 0.864], [0.663, 5.584, 3.634], [4.766, 2.482, 3.477], [5.592, 1.351, 7.182], [4.143, 1.954, 10.729], [8.785, 7.251, 5.654], [9.173, 6.28, 1.203], [10.562, 4.645, 6.827], [6.788, 9.794, 4.832], [7.314, 4.66, 7.024], [5.584, 8.063, 7.388], [8.214, 6.958, 9.096], [6.208, 7.305, 2.539], [7.498, 1.231, 2.25], [8.523, 10.336, 7.749], [9.359, 9.231, 2.639], [2.934, 10.217, 8.805], [3.66, 10.566, 5.09], [1.726, 8.199, 2.252], [1.271, 5.691, 10.348], [7.932, 2.368, 9.364], [9.117, 1.576, 5.228], [1.487, 0.678, 2.523]]}}, "run_times": ["melt and quench on the learned potential PET-MAD-S 1.6 (with VASP's single points, to correct its pressure), 6 runs (97 to 105 atoms): 6,334 to 11,297 s each on 4 vCPUs (AMD EPYC).", "r²SCAN+rVV10 relaxation in VASP, 6 runs (97 to 105 atoms): 307 to 902 s each on 16 vCPUs (AMD EPYC, Intel Xeon).", "r²SCAN response to a field in VASP, 4 runs (97 atoms): 846 to 2,171 s each on 16 vCPUs (AMD EPYC, Intel Xeon).", "r²SCAN+rVV10 force constants in VASP, 4 runs (97 atoms): 400 to 903 s each on 16 vCPUs (AMD EPYC, Intel Xeon).", "r²SCAN+rVV10 elastic constants in VASP, 6 runs (97 to 105 atoms): 472 to 1,446 s each on 16 vCPUs (AMD EPYC, Intel Xeon).", "HSE06 levels in VASP, 4 runs (97 atoms): 194 to 308 s each on 16 vCPUs (AMD EPYC, Intel Xeon).", "r²SCAN optical spectrum in VASP, 4 runs (97 atoms): 423 to 1,314 s each on 16 vCPUs (AMD EPYC, Intel Xeon)."]}